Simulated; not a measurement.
{"formula": "Sr3AlAs3", "space_group": "Cmce", "property": "Raman spectrum", "method": {"name": "harmonic modes at Γ, from force constants by displacements in r²SCAN+rVV10, and Born charges and Raman tensors by perturbation theory in r²SCAN, with Placzek's formula for a powder's areas at 532 nm and 300 K, off resonance", "program": "The DFT code, with our own scripts for the modes, their symmetries and their areas", "known_error": "In our tests on 40 insulators, half of 110 measured Raman lines were met within 1.4%, and nine in ten within 7%; the line of largest area was the one that is measured strongest in 8 of 10 crystals (whose spectra we took from memory), and no efficiency was set against a measured one."}, "notes": ["Strongest means of largest area. Widths aren't calculated, and a narrow line may stand taller.", "Only a few kinds of bond are examined in naming a mode's motion, so it may also stretch others.", "The remaining notes are on the crystal's structure and ground state.", "The gap in r²SCAN+rVV10 is typically 20 to 30% too narrow, by our tests."], "caution": "Some of these results are doubtful; see the notes after them.", "values": {"lines_allowed_by_symmetry": 42, "strongest_line_cm-1": 209, "strongest_line_percent_of_area": 18, "strongest_line_efficiency_1e-9_per_cm_per_sr": 410, "total_efficiency_1e-9_per_cm_per_sr": 2300, "lines": [{"frequency_cm-1": 49, "symmetry": "B1g", "area_percent_of_strongest": null, "kinetic_energy_and_motion": "Sr 55%, As 42%"}, {"frequency_cm-1": 55, "symmetry": "B2g", "area_percent_of_strongest": "<1", "kinetic_energy_and_motion": "Sr 56%, As 43%"}, {"frequency_cm-1": 65, "symmetry": "Ag", "area_percent_of_strongest": 7, "kinetic_energy_and_motion": "As 51%, Sr 49%"}, {"frequency_cm-1": 70, "symmetry": "B1g", "area_percent_of_strongest": "<1", "kinetic_energy_and_motion": "Sr 74%, As 26%"}, {"frequency_cm-1": 73, "symmetry": "B2g", "area_percent_of_strongest": "<1", "kinetic_energy_and_motion": "As 51%, Sr 44%"}, {"frequency_cm-1": 80, "symmetry": "B3g", "area_percent_of_strongest": "<1", "kinetic_energy_and_motion": "Sr 59%, As 40%"}, {"frequency_cm-1": 84, "symmetry": "Ag", "area_percent_of_strongest": 19, "kinetic_energy_and_motion": "Sr 71%, As 28%"}, {"frequency_cm-1": 89, "symmetry": "B2g", "area_percent_of_strongest": 5, "kinetic_energy_and_motion": "Sr 88%"}, {"frequency_cm-1": 93, "symmetry": "B3g", "area_percent_of_strongest": 12, "kinetic_energy_and_motion": "Sr 86%"}, {"frequency_cm-1": 95, "symmetry": "Ag", "area_percent_of_strongest": 15, "kinetic_energy_and_motion": "Sr 72%, As 27%"}, {"frequency_cm-1": 96, "symmetry": "B1g", "area_percent_of_strongest": 17, "kinetic_energy_and_motion": "Sr 66%, As 29%"}, {"frequency_cm-1": 102, "symmetry": "B2g", "area_percent_of_strongest": "<1", "kinetic_energy_and_motion": "Sr 74%, As 22%"}, {"frequency_cm-1": 103, "symmetry": "B1g", "area_percent_of_strongest": 22, "kinetic_energy_and_motion": "Sr 57%, As 35%"}, {"frequency_cm-1": 103, "symmetry": "B3g", "area_percent_of_strongest": "<1", "kinetic_energy_and_motion": "Sr 76%, As 24%"}, {"frequency_cm-1": 109, "symmetry": "B3g", "area_percent_of_strongest": 9, "kinetic_energy_and_motion": "As 58%, Sr 41%"}, {"frequency_cm-1": 113, "symmetry": "Ag", "area_percent_of_strongest": 18, "kinetic_energy_and_motion": "Sr 83%, As 17%"}, {"frequency_cm-1": 115, "symmetry": "B3g", "area_percent_of_strongest": 12, "kinetic_energy_and_motion": "Sr 57%, As 40%"}, {"frequency_cm-1": 118, "symmetry": "B1g", "area_percent_of_strongest": 6, "kinetic_energy_and_motion": "Sr 52%, As 48%"}, {"frequency_cm-1": 118, "symmetry": "Ag", "area_percent_of_strongest": 59, "kinetic_energy_and_motion": "Sr 64%, As 35%"}, {"frequency_cm-1": 128, "symmetry": "B3g", "area_percent_of_strongest": 2, "kinetic_energy_and_motion": "Sr 88%"}, {"frequency_cm-1": 131, "symmetry": "B2g", "area_percent_of_strongest": "<1", "kinetic_energy_and_motion": "Sr 59%, As 40%"}, {"frequency_cm-1": 132, "symmetry": "Ag", "area_percent_of_strongest": 36, "kinetic_energy_and_motion": "Sr 75%, As 25%"}, {"frequency_cm-1": 135, "symmetry": "B1g", "area_percent_of_strongest": "<1", "kinetic_energy_and_motion": "Sr 61%, As 37%"}, {"frequency_cm-1": 135, "symmetry": "B3g", "area_percent_of_strongest": "<1", "kinetic_energy_and_motion": "As 80%, Sr 20%; bends Al₂As₆ groups"}, {"frequency_cm-1": 136, "symmetry": "B2g", "area_percent_of_strongest": 12, "kinetic_energy_and_motion": "As 66%, Sr 32%"}, {"frequency_cm-1": 138, "symmetry": "B2g", "area_percent_of_strongest": 40, "kinetic_energy_and_motion": "As 73%, Sr 24%"}, {"frequency_cm-1": 141, "symmetry": "Ag", "area_percent_of_strongest": 75, "kinetic_energy_and_motion": "Sr 55%, As 45%"}, {"frequency_cm-1": 145, "symmetry": "B1g", "area_percent_of_strongest": 2, "kinetic_energy_and_motion": "As 89%; bends Al₂As₆ groups"}, {"frequency_cm-1": 146, "symmetry": "Ag", "area_percent_of_strongest": 35, "kinetic_energy_and_motion": "As 75%, Sr 24%; bends Al₂As₆ groups"}, {"frequency_cm-1": 148, "symmetry": "B3g", "area_percent_of_strongest": 3, "kinetic_energy_and_motion": "As 56%, Sr 43%"}, {"frequency_cm-1": 150, "symmetry": "B2g", "area_percent_of_strongest": 16, "kinetic_energy_and_motion": "As 73%, Sr 18%; bends Al₂As₆ groups"}, {"frequency_cm-1": 153, "symmetry": "B1g", "area_percent_of_strongest": 6, "kinetic_energy_and_motion": "As 73%, Sr 22%; bends Al₂As₆ groups"}, {"frequency_cm-1": 155, "symmetry": "Ag", "area_percent_of_strongest": 7, "kinetic_energy_and_motion": "As 87%; bends Al₂As₆ groups"}, {"frequency_cm-1": 166, "symmetry": "B3g", "area_percent_of_strongest": 4, "kinetic_energy_and_motion": "As 75%, Sr 20%; bends Al₂As₆ groups"}, {"frequency_cm-1": 209, "symmetry": "Ag", "area_percent_of_strongest": 100, "kinetic_energy_and_motion": "As 97%; stretches Al–As symmetrically"}, {"frequency_cm-1": 214, "symmetry": "B3g", "area_percent_of_strongest": 2, "kinetic_energy_and_motion": "As 93%; stretches Al–As symmetrically"}, {"frequency_cm-1": 298, "symmetry": "B1g", "area_percent_of_strongest": 1, "kinetic_energy_and_motion": "Al 89%; stretches Al–As antisymmetrically"}, {"frequency_cm-1": 298, "symmetry": "B2g", "area_percent_of_strongest": "<1", "kinetic_energy_and_motion": "Al 88%; stretches Al–As antisymmetrically"}, {"frequency_cm-1": 321, "symmetry": "B2g", "area_percent_of_strongest": "<1", "kinetic_energy_and_motion": "Al 86%; stretches Al–As antisymmetrically"}, {"frequency_cm-1": 324, "symmetry": "B1g", "area_percent_of_strongest": 2, "kinetic_energy_and_motion": "Al 85%; stretches Al–As antisymmetrically"}, {"frequency_cm-1": 346, "symmetry": "B3g", "area_percent_of_strongest": 8, "kinetic_energy_and_motion": "Al 87%; stretches Al–As symmetrically"}, {"frequency_cm-1": 353, "symmetry": "Ag", "area_percent_of_strongest": 7, "kinetic_energy_and_motion": "Al 86%; stretches Al–As symmetrically"}], "optical_modes_by_where_symmetry_allows_them": {"Raman": "11Ag + 10B1g + 10B2g + 11B3g", "infrared": "11B1u + 11B2u + 8B3u", "neither Raman nor infrared": "9Au"}, "mean_electronic_permittivity": 7.72}, "structure": {"cell": {"a": 19.129, "b": 6.564, "c": 12.688}, "sites": [["Sr", "8f", 0, 0.174, 0.1512], ["Sr", "16g", 0.1769, 0.1877, 0.8687], ["Al", "8d", 0.4153, 0, 0], ["As", "8f", 0, 0.2096, 0.3976], ["As", "16g", 0.1586, 0.2042, 0.6201]], "relaxed_in": "r²SCAN+rVV10", "starting_structure": "a measured one from the Crystallography Open Database"}, "ground_state": {"method": "r²SCAN+rVV10", "program": "dft", "energy_above_hull_meV_per_atom": 0, "magnetic_order": "none"}, "notes_on_the_results": {"notes": ["Its lines under 50 cm⁻¹ aren't counted among the strongest, in the shares or in the efficiencies. They lie close to the laser's own line, and their areas go nearly as the inverse square of an unsure frequency. As calculated, and in percent of the strongest line above 50 cm⁻¹, the area is under 1 at 49 cm⁻¹.", "The line at 141 cm⁻¹ is 75% as strong as the strongest, so the calculation's error could make them change places.", "In the vibration at 209 cm⁻¹, with the largest move of an atom taken as 0.1 Å, the first-order changes of length include +0.06 to +0.07 Å for Al–As (2.47 to 2.49 Å long) and −0.09 to +0.07 Å for Sr–As (3.11 to 3.57 Å long, and changing most at 3.11).", "For the three strongest lines above 50 cm⁻¹, the sites with at least 15% of the kinetic energy are: As1 (63%) and As2 (34%) in the Ag line at 209 cm⁻¹; Sr1 (49%) and As1 (40%) in the Ag line at 141 cm⁻¹; Sr2 (57%) and As2 (35%) in the Ag line at 118 cm⁻¹. An element's sites are numbered in the structure's order.", "With a least direct gap of only 1.27 eV in r²SCAN+rVV10, the Raman strengths are rough, and in our test a gap of 1.2 eV gave ZnO the wrong strongest line. They grow fast as a gap narrows, so any error in the gap shows in them, and a laser of 2.33 eV that is near the real gap, or above it, gives other strengths, by resonance.", "A separate calculation of its harmonic spectrum, by frozen waves, found no imaginary mode at its own wavevectors.", "The remaining notes are on the crystal's structure and ground state.", "Learned potentials relaxed some other structures of this formula and put them higher, and DFT didn't calculate them, so one may still be lower."]}, "run_times": {"this_property": ["r²SCAN+rVV10 finite-difference Γ-point phonons with their ground state (28 atoms, 45 k-points): 8.4 min on 16 vCPUs (AMD EPYC).", "r²SCAN DFPT permittivity and Born charges with their ground state (28 atoms, 45 k-points, further k-points of its own for the field's response): 3.3 min on 16 vCPUs (AMD EPYC).", "r²SCAN DFPT Raman tensors and χ⁽²⁾ with their ground state (28 atoms, 12 k-points, 96-point k-mesh for the density and further k-points of its own for the field's response): 11 min on 16 vCPUs (AMD EPYC).", "Together these used 6.0 vCPU-hours."]}}